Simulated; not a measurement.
{"formula": "V4P3", "space_group": "Cmcm", "property": "pair of antisites", "of": {"defect": "P and V on each other's sites", "charge": 0}, "method": {"name": "r²SCAN supercell, relaxed in a fixed cell", "program": "dft", "known_error": "It wasn't checked against measurement; in our tests larger cells changed it by up to 0.52 eV, and may change it by more where the two atoms aren't neighbours or leave their sites."}, "notes": ["Two nearby atoms of unlike elements, from among P and V, were exchanged in an antiferromagnetic supercell of 168 atoms that repeats every 9.7 Å, and all atoms were relaxed in the fixed cell.", "An element's sites are numbered in the order in which the structure lists them.", "The remaining notes are on the crystal's structure and ground state.", "r²SCAN can give a metal moments that are too large, or that the real one lacks, and can choose the wrong order."], "caution": "The crystal's structure or ground state is in some doubt; see the notes after the results.", "values": {"energy_to_exchange_two_nearby_atoms_eV": 4.91}, "structure": {"cell": {"a": 3.24, "b": 13.178, "c": 17.332}, "sites": [["V", "4a", 0, 0, 0], ["V", "4c", 0, 0.0589, 0.25], ["V", "8f", 0, 0.2641, 0.1631], ["V", "8f", 0, 0.3359, 0.529], ["V", "8f", 0, 0.4647, 0.1196], ["P", "4c", 0, 0.4193, 0.25], ["P", "4c", 0, 0.6961, 0.25], ["P", "8f", 0, 0.0959, 0.1179], ["P", "8f", 0, 0.1594, 0.575]], "relaxed_in": "r²SCAN", "starting_structure": "a calculated one from the Materials Project"}, "ground_state": {"method": "r²SCAN", "program": "dft", "energy_above_hull_meV_per_atom": 0, "magnetic_order": "antiferromagnetic"}, "notes_on_the_results": {"notes": ["The cheapest pair that stays exchanged is P2–V3 (2.39 Å), whose exchange takes 4.91 eV.", "The mean distance to the atoms that were nearest to each site goes from 2.40 to 2.65 Å with V on P2's site (5 V and 1 P, which end at 2.28 to 3.15 Å) and from 2.43 to 2.51 Å with P on V3's site (5 P and 1 V, which end at 2.13 to 2.94 Å). Those atoms are each site's nearest before the swap, and needn't be so afterwards. The distances that shorten by 0.4 Å or more, to under 3.6 Å, are 1 P–V from 3.10 to 2.34 Å, 2 P–V from 3.06 to 2.46 Å, 2 V–V from 3.83 to 2.95 Å, 1 P–P from 2.54 to 2.13 Å and 1 P–V from 3.58 to 2.97 Å. In all, 1 P and 1 V move by 0.7 to 1.0 Å.", "The exchanged atoms' moments: V −0.2 μB, against −0.9 on its own site. Each is counted in a sphere whose size follows the atom's shortest bond, so part of a change can come from that. It has a net moment of 0.20 μB.", "A learned potential (PET-OMat) gave DFT its first guesses. It also pushed the atoms around this pair to look for other minima, and the lowest that it reached in that way led DFT to a higher form. Also relaxed: P2–V2 (2.43 Å) from a pushed guess, 0.08 eV higher; P2–V3 (2.39 Å) from a pushed guess, 0.09 eV higher; P3–V4 (2.41 Å), 0.38 eV higher; P3–V5 (2.37 Å), 0.49 eV higher; P2–V2 (2.43 Å) from its first guess, 0.59 eV higher; P4–V1 (2.47 Å), 0.77 eV higher; P2–V1 (5.90 Å), 0.82 eV higher; P1–V2 (4.75 Å) from a pushed guess, 2.23 eV higher. Part of that comparison is only on the relaxation's coarser k-points. P1–V2 (2.45 Å) and P1–V2 (5.20 Å) don't count, since on relaxing one of the two atoms goes back to its own site, or to another site of its element, or a like atom takes the site that it left. But the exchange of P1–V2 (5.20 Å) then leaves another defect, with an atom of V 2.2 Å from the nearest V site. That takes only about 3.9 eV, on the relaxation's k-points and with no further check, so the crystal may disorder more easily than its swap suggests. Further pairs were relaxed only with that potential, which puts P4–V5 (2.43 Å), P3–V2 (2.34 Å), P4–V4 (2.46 Å) and 14 more higher, though it can misrank them. The relaxation kept any symmetry that the pair has, which may be all that stops its atoms from going back.", "The remaining notes are on the crystal's structure and ground state.", "Learned potentials relaxed some other structures of this formula and put them higher, and DFT didn't calculate them, so one may still be lower."]}, "run_times": {"this_property": ["Choice of a supercell, 2 runs: 2 s each on 16 vCPUs (AMD EPYC).", "The learned potential PET-OMat, relaxations of a supercell with an antisite pair, 2 runs (168 atoms): 3.5 min (24 defect positions) and 5.6 min (2 defect positions) on 16 vCPUs (AMD EPYC).", "r²SCAN relaxation in a fixed cell, 13 runs (168 atoms, 8 k-points, spin-polarised): from 7.2 min (6 steps) to 49 min (11 steps) on 16 vCPUs (AMD EPYC), summing to 3.5 h.", "r²SCAN single point, 23 runs (spin-polarised): from 30 s (56 atoms, 24 k-points) to 21 min (168 atoms, 8 k-points) on 16 vCPUs (AMD EPYC), summing to 2.8 h.", "r²SCAN single point, 4 runs (168 atoms, 72 k-points, spin-polarised): 33 to 42 min each on 32 vCPUs (Intel Xeon), summing to 2.5 h.", "Together these used 183 vCPU-hours.", "Its runs, timed or not, include those on the perfect crystal."]}}